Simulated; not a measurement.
{"material": "YPt₂ on GaN(000-1)", "family": "contacts to nitride semiconductors", "design": {"semiconductor": "GaN", "face": "(000-1)", "contact": "YPt2"}, "name": "YPt₂ on GaN(000-1)", "semiconductor": "GaN", "semiconductor_face": "(000-1)", "contact": "YPt2", "contact_structure": "relaxed from COD 2310882", "contact_space_group": "Fd-3m", "spin": "none, so any magnetic order is left out", "terminating_element": null, "segregated_element": null, "method": "Periodic cells of alternating semiconductor and contact, each with two interfaces and its own orientation of the contact, which takes the strain. The learned potential PET-MAD chose each cell's endings and arrangement. Our DFT code then relaxed all but the semiconductor's middle in r²SCAN (PAW, 480 eV). A barrier joins r²SCAN's Fermi level to the bulk's HSE06 band edges through the electrostatic potential in that middle, with spin–orbit coupling in the valence edge. It is the named face's, and the interface energy is the mean of that face's and the opposite one's. The interface energy is against the bulk semiconductor and the strained contact, whose strain energy is the learned potential's, at the chemical potentials given, which are in the middle of any range that is left free, and against the pure element for any added atoms. That with no reservoir has each cell at the potentials that favour it least, of those that the two crystals allow. A relaxation has settled once its forces are under 0.12 eV/Å and the next step promises under 0.03 eV, or once they are under 0.35 eV/Å and two steps have gained under 0.03 eV.", "check_against_measurements": {"summary": "This method failed its comparison with measurements on such contacts. Against published electron barriers of 13 contacts on GaN and AlN, it was 1.16 eV off (root mean square), though studies of n-type and p-type layers differ by more than that among themselves. Within one study, the difference between two contacts was 1.00 eV off, which is worse than the 0.42 eV of predicting none. AlGaN₂, BN, most compounds and interface energies are unchecked. That comparison came before the search was made to favour stoichiometric faces, and a rerun of most of its cases was still worse than predicting none. The calculated gaps of GaN and AlN are 3.15 and 5.61 eV, against a measured 3.43 (Liu et al., MRS Proceedings) and 6.02 (Physical Review B 82, 075208, 2010). So these values are this method's, and aren't known to be a real contact's.", "properties": {}}, "notes": ["with one cell, the barrier is that of the arrangement found, and another search could give a different one", "on this polar face the barrier is rough, as the potential's slope in the semiconductor's middle is followed in a straight line to the face", "every interface is clean and at 0 K; the search lets the outer 3 to 4 Å of each crystal mix, which for a reactive metal can take up most or all of the contact, as that may be only 11 Å thick", "the search is short and can miss the lowest arrangement, and the barriers have no image lowering or band bending", "the k-mesh is shifted to leave out the zone's centre, so states at a band's very edge aren't sampled; a negative barrier means that the Fermi level lies in the band, and its size is rough", "VASP supplied the band edges' small steps from the k-mesh to the true extrema, and the spin–orbit shift", "in choosing the cells, any more or less N than a stoichiometric face has was priced at whichever end of the semiconductor's range of chemical potentials favours it least", "the search could add or remove outer atoms, so the element that meets the contact needn't be the one that usually ends this face"], "caution": "Some of these results are doubtful; see the notes after them.", "electron_barrier_eV": 0.07, "hole_barrier_eV": 3.08, "hse06_band_gap_eV": 3.15, "interface_energy_J_per_m2": 1.43, "interface_energy_with_no_reservoir_J_per_m2": 2.51, "values_are": "means over the cells", "cells_without_a_result": 0, "barrier_standard_error_eV": 0.27, "barrier_standard_error_is": "from the 0.27 eV by which such a contact's cells usually scatter", "chemical_potentials_against_the_elements_eV": {"Ga": -0.65, "N": -0.65, "Y": -1.78, "Pt": -0.89}, "cells": [{"contact_face": "(111)", "contact_strains_percent": [2.1, 2.1], "area_angstrom2": 26.4, "formula": "Ga27N27Pt14Y9", "electron_barrier_eV": 0.07, "hole_barrier_eV": 3.08, "interface_energy_J_per_m2": 1.43, "rough_electron_barrier_at_the_opposite_face_eV": 1.32, "k_mesh": [6, 6, 1], "largest_force_eV_per_angstrom": 0.119, "relaxation_settled": true, "thickest_mixed_layer_angstrom": 0.0, "contact_atoms": 23, "contact_atoms_over_3.6_angstrom_from_the_semiconductors": 18, "structure_from_the_learned_potential": {"lattice_angstrom": [[4.783, 2.761, 0.0], [-4.783, 2.761, 0.0], [-2.318, -1.66, 40.83]], "species": ["Y", "Pt", "Y", "Pt", "Pt", "Y", "Ga", "Ga", "N", "N", "N", "Ga", "Ga", "Ga", "N", "N", "N", "Ga", "Ga", "Ga", "Ga", "N", "N", "N", "Ga", "Ga", "Ga", "N", "N", "N", "Ga", "Ga", "Ga", "N", "N", "N", "Ga", "Ga", "Ga", "N", "N", "N", "Ga", "Ga", "Ga", "N", "N", "N", "Ga", "Ga", "Ga", "N", "N", "N", "Ga", "Ga", "Ga", "N", "N", "N", "Y", "Y", "Pt", "Pt", "Pt", "Y", "Pt", "Y", "Pt", "Pt", "Pt", "Y", "Pt", "Y", "Pt", "Pt", "Pt"], "cartesian_positions_angstrom": [[-4.016, 3.588, -16.079], [-1.018, 3.491, -15.365], [2.429, 3.558, -14.92], [0.089, 5.093, -13.398], [0.398, 2.361, -13.255], [-2.226, 3.499, -12.771], [1.486, 2.848, -10.936], [-0.025, 5.548, -10.92], [-1.623, 0.855, -10.086], [0.031, 3.745, -9.993], [-3.184, 3.696, -10.132], [-1.544, 2.728, -10.014], [0.074, 3.73, -8.037], [1.532, 0.957, -8.113], [-1.597, 2.751, -7.596], [1.595, 2.745, -7.43], [0.006, 0.016, -7.433], [-1.602, 0.822, -8.081], [-1.597, 2.758, -5.532], [0.003, 0.006, -5.472], [1.597, 2.755, -5.47], [-3.177, 3.674, -4.887], [3.187, 3.69, -4.892], [-0.009, 3.676, -4.898], [-3.188, 3.682, -2.917], [3.188, 3.682, -2.917], [0.0, 3.682, -2.917], [-1.594, 2.761, -2.277], [0.0, 0.0, -2.277], [1.594, 2.761, -2.277], [-1.594, 2.761, -0.32], [0.0, 0.0, -0.32], [1.594, 2.761, -0.32], [-3.188, 3.682, 0.32], [3.188, 3.682, 0.32], [0.0, 3.682, 0.32], [-3.188, 3.682, 2.277], [3.188, 3.682, 2.277], [0.0, 3.682, 2.277], [-1.594, 2.761, 2.917], [0.0, 0.0, 2.917], [1.594, 2.761, 2.917], [-1.594, 2.764, 4.857], [0.002, 0.004, 4.857], [1.595, 2.765, 4.857], [-3.187, 3.686, 5.517], [3.189, 3.683, 5.517], [-0.002, 3.684, 5.517], [3.192, 3.682, 7.444], [-0.006, 3.685, 7.444], [1.596, 0.93, 7.444], [-4.772, 2.761, 8.11], [1.592, 2.777, 8.111], [-1.604, 2.758, 8.111], [1.555, 2.828, 10.026], [-1.626, 2.702, 10.027], [-4.709, 2.772, 10.026], [1.584, 0.994, 10.79], [-0.052, 3.645, 10.791], [-1.53, 0.9, 10.791], [-1.593, 4.605, 12.24], [0.001, 1.844, 12.837], [-2.277, 3.094, 14.517], [0.039, 4.786, 14.539], [2.205, 3.189, 14.521], [-0.004, 1.86, 16.182], [-1.631, 4.605, 16.685], [-3.188, 1.861, 17.296], [-0.729, 0.453, 18.837], [-0.854, 3.216, 18.874], [1.598, 1.945, 18.895], [-3.182, 1.884, 20.566], [-0.028, 1.838, 21.044], [-1.589, 4.645, 21.501], [0.825, 3.285, 23.162], [-3.962, 3.287, 23.246], [-1.574, 1.92, 23.268]]}, "structure_relaxed_in_r2scan": {"lattice_angstrom": [[4.783, 2.761, 0.0], [-4.783, 2.761, 0.0], [-1.759, -1.875, 40.826]], "species": ["Y", "Pt", "Y", "Pt", "Pt", "Y", "Ga", "Ga", "N", "N", "N", "Ga", "Ga", "Ga", "N", "N", "N", "Ga", "Ga", "Ga", "Ga", "N", "N", "N", "Ga", "Ga", "Ga", "N", "N", "N", "Ga", "Ga", "Ga", "N", "N", "N", "Ga", "Ga", "Ga", "N", "N", "N", "Ga", "Ga", "Ga", "N", "N", "N", "Ga", "Ga", "Ga", "N", "N", "N", "Ga", "Ga", "Ga", "N", "N", "N", "Y", "Y", "Pt", "Pt", "Pt", "Y", "Pt", "Y", "Pt", "Pt", "Pt", "Y", "Pt", "Y", "Pt", "Pt", "Pt"], "cartesian_positions_angstrom": [[-4.683, 3.764, -16.049], [-1.555, 3.762, -15.354], [1.764, 3.76, -14.842], [-0.492, 5.217, -13.286], [-0.418, 2.464, -13.144], [-2.893, 3.715, -12.848], [1.633, 2.865, -10.754], [-0.019, 5.444, -10.797], [-1.52, 0.872, -9.988], [0.097, 3.694, -9.939], [-3.077, 3.64, -10.233], [-1.33, 2.646, -10.7], [0.07, 3.677, -8.04], [1.664, 0.9, -8.199], [-1.55, 2.753, -7.461], [1.66, 2.717, -7.453], [0.085, 0.007, -7.449], [-1.532, 0.896, -8.069], [-1.57, 2.757, -5.514], [0.046, 0.002, -5.508], [1.632, 2.739, -5.51], [-3.153, 3.674, -4.849], [3.22, 3.674, -4.866], [0.033, 3.674, -4.87], [-3.188, 3.682, -2.917], [3.188, 3.682, -2.917], [0.0, 3.682, -2.917], [-1.594, 2.761, -2.277], [0.0, 0.0, -2.277], [1.594, 2.761, -2.277], [-1.594, 2.761, -0.32], [0.0, 0.0, -0.32], [1.594, 2.761, -0.32], [-3.188, 3.682, 0.32], [3.188, 3.682, 0.32], [0.0, 3.682, 0.32], [-3.188, 3.682, 2.277], [3.188, 3.682, 2.277], [0.0, 3.682, 2.277], [-1.594, 2.761, 2.917], [0.0, 0.0, 2.917], [1.594, 2.761, 2.917], [-1.594, 2.764, 4.866], [0.002, 0.003, 4.866], [1.595, 2.765, 4.866], [-3.187, 3.687, 5.509], [3.191, 3.684, 5.509], [-0.001, 3.685, 5.509], [3.193, 3.684, 7.458], [-0.004, 3.688, 7.458], [1.598, 0.932, 7.458], [-4.771, 2.765, 8.097], [1.593, 2.779, 8.097], [-1.601, 2.761, 8.097], [1.558, 2.824, 10.045], [-1.619, 2.712, 10.045], [-4.716, 2.778, 10.044], [1.596, 0.992, 10.757], [-0.051, 3.661, 10.758], [-1.539, 0.9, 10.758], [-1.59, 4.613, 12.291], [0.002, 1.851, 12.998], [-2.342, 3.126, 14.537], [0.052, 4.727, 14.556], [2.254, 3.231, 14.546], [-0.04, 1.873, 16.244], [-1.624, 4.598, 16.696], [-3.239, 1.877, 17.355], [-0.894, 0.53, 18.875], [-0.798, 3.294, 18.932], [1.55, 1.831, 18.873], [-3.252, 1.878, 20.604], [-0.001, 1.838, 21.078], [-1.665, 4.642, 21.531], [0.734, 3.25, 23.268], [-4.108, 3.257, 23.302], [-1.683, 1.934, 23.21]]}}], "notes_on_the_results": {"notes": ["at electron barriers under 0.29 eV the Fermi level is inside r²SCAN's own conduction band, whose electrons may hold the barrier up", "the search could add or remove atoms at the chemical potentials given, as if from a reservoir, and the interface energy includes what that gained; had the two crystals been their only source, with pure elements left over, the same cells would give 2.51 J/m², or less if those elements reacted in turn"]}, "run_times": ["structure search with the learned potential PET-MAD (77 atoms): 372 s on 16 vCPUs (Intel Xeon).", "r²SCAN relaxation in our DFT code (77 atoms): 242 s on 16 vCPUs (AMD EPYC).", "r²SCAN single point in our DFT code (77 atoms): 381 s on 16 vCPUs (Intel Xeon)."]}